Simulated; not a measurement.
{"formula": "Y2Ga2Sn", "space_group": "P4/mbm", "property": "Mössbauer parameters", "of": {"nucleus": "119Sn"}, "method": {"name": "r²SCAN", "program": "dft", "known_error": "In our tests its isomer shifts missed 27 measured ones by 0.12 mm/s on average, and its splittings were typically a quarter off, and too large for tin(II)."}, "notes": ["The parameters are for atoms at rest. Velocities are for the γ ray of 23.87 keV. The splitting has the sign of eQVzz, for the excited level's tabulated quadrupole moment Q of −132 mb (Stone, IAEA, INDC(NDS)-0833, 2021).", "The isomer shift is against CaSnO₃ or SnO₂, from the density at the nucleus by a straight line that is fitted to the measured shifts of 27 sites. How well it ranks similar crystals hasn't been tested.", "Spin–orbit coupling is left out, which can move the gradients at and beside Sn. In our tests it moved some heavy elements' by next to nothing, and Bi's in Bi₂Se₃ by over half."], "values": {"sites": {"Sn": {"isomer_shift_mm_per_s": 1.78, "quadrupole_splitting_mm_per_s": 1.05, "Vzz_1e21_V_per_m2": -12.6, "asymmetry": 0, "Vzz_axis": "along c"}}}, "structure": {"cell": {"a": 7.208, "c": 4.395}, "sites": [["Y", "4g", 0.1739, 0.6739, 0], ["Ga", "4h", 0.3777, 0.8777, 0.5], ["Sn", "2b", 0, 0, 0.5]], "relaxed_in": "r²SCAN", "starting_structure": "a calculated one from the Open Quantum Materials Database"}, "ground_state": {"method": "r²SCAN", "program": "dft", "energy_above_hull_meV_per_atom": 50, "magnetic_order": "none"}, "notes_on_the_results": {"notes": ["By Löwdin's projections, Sn's valence shell holds 1.25 s and 2.75 p electrons, of which the p orbital along the axis of Vzz holds 1.09 electrons, and the two across it 0.83 each on average. These counts move charge from anions to cations, so they compare only between sites with like neighbours, and to about 0.03 electron. In our tests such counts followed large changes of a gradient, but not always those of about 10%. In a few test crystals an s electron was worth about +3.6 mm/s of shift, and a p electron −0.4."]}, "run_times": {"this_property": ["r²SCAN single point with electric field gradients, 2 runs (10 atoms): 11 s (882 k-points) and 16 s (1,664 k-points) on 16 vCPUs (AMD EPYC).", "r²SCAN single point (10 atoms, 384 k-points): 29 s on 4 vCPUs (AMD EPYC).", "Together these used 9.1 vCPU-minutes."]}}